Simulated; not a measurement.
{"formula": "Sr2ZnPdO5", "space_group": "Cmc2_1", "property": "point defect", "of": {"defect": "Pd on Zn's site"}, "method": {"name": "r²SCAN supercell at one k-point, searched from several starting structures in PBEsol, corrected for its size, and set against HSE06's band edges", "program": "VASP 6.6.1, with our DFT code for the band edges and the permittivity, our DFT code for the search for higher spins, and pydefect 0.10.1 for the correction"}, "notes": ["Charges from +4 to 0 were calculated, in a supercell of 90 atoms whose images lie 10.3 Å apart. There, at one mean-value k-point, away from Γ, VASP relaxed 21 defect structures with PBEsol, and then, with r²SCAN, the best at each charge that the defect held. A relaxation stops, often at its first step in the second functional, once it is predicted to gain under 4 meV more in the first or 8 meV in the second, and that gain is counted. One that runs out of steps may have up to 50 meV left. The size correction (after Kumagai and Oba) uses a static permittivity of 12.5 to 17.6 by axis.", "The remaining notes are on the crystal's structure and ground state.", "The gap of an oxide of Zn, Cd, In or tetravalent Sn in r²SCAN is often half the real one."], "caution": "Some of these results are doubtful; see the notes after them.", "values": {"host_band_gap_eV": 1.92, "stable_charges": null, "transition_levels": [{"charges": "+2/+1", "above_valence_band_eV": null, "below_conduction_band_eV": null}, {"charges": "+1/0", "above_valence_band_eV": 1.39, "below_conduction_band_eV": 0.53}], "formation_energy_with_fermi_level_at_valence_band_top_eV": {"+2": null, "+1": 0.34, "0": 1.73}, "formation_energy_with_fermi_level_in_mid_gap_eV": 1.3, "growth_for_these_energies": {"chemical_potentials_from_elements_at_0_K_eV": {"Pd": -0.97, "Zn": -2.88}, "in_equilibrium_with": ["the phases into which the crystal would decompose, in its place", "solid ZnO from the Materials Project", "solid Sr₂Pd₃O₈ from Alexandria", "solid Sr₃ZnPdO₆ (structure by analogy)", "solid SrPd₃O₄ from the Materials Project"]}, "unpaired_electrons": {"+2": 0, "+1": null, "0": null}, "capture_of_a_carrier": {"charge_before": 0, "captures": "hole", "zero_phonon_line_eV": 1.39, "relaxation_energy_eV": 0.7, "mean_phonon_energy_meV": 28, "huang_rhys_factor": 25.3, "classical_barrier_to_nonradiative_capture_eV": 0.17, "emission_peak_if_radiative_eV": 0.69, "emission_width_at_300_K_eV": 0.47}}, "structure": {"cell": {"a": 3.28, "b": 14.184, "c": 10.296}, "sites": [["Sr", "4a", 0, 0.0998, 0], ["Sr", "4a", 0, 0.1297, 0.3717], ["Zn", "4a", 0, 0.4496, 0.2193], ["Pd", "4a", 0, 0.2174, 0.6521], ["O", "4a", 0, 0.0723, 0.6232], ["O", "4a", 0, 0.2745, 0.0289], ["O", "4a", 0, 0.2989, 0.2735], ["O", "4a", 0, 0.358, 0.678], ["O", "4a", 0, 0.4989, 0.3881]], "relaxed_in": "r²SCAN", "starting_structure": "a calculated one from the Alexandria database"}, "ground_state": {"method": "r²SCAN", "program": "our DFT code", "energy_above_hull_meV_per_atom": 63, "magnetic_order": "none"}, "notes_on_the_results": {"notes": ["Aligned by the mean electrostatic potential, HSE06's valence-band top lies 0.91 eV below r²SCAN's, and its conduction-band bottom 0.35 eV above r²SCAN's, whose gap is 0.65 eV with the supercell's settings. Unless it is said below, a deep level stays put while those edges move, so its depth changes by that edge's shift.", "At a charge of +2, it has 5 O at 1.96 to 2.31 Å, where Zn had 4 O at 1.87 to 2.21 Å (of which 1 O is now 3.26 Å away), and lies 1.0 Å off the site. At a charge of +1, with three unpaired electrons and 51% of the atoms' spin on one Pd, it has 5 O at 1.98 to 2.34 Å, where Zn had 4 O at 1.87 to 2.21 Å. At a charge of 0, with four unpaired electrons and 38% of the atoms' spin on one Pd, it has 4 O at 1.98 to 2.25 Å, where Zn had 4 O at 1.87 to 2.21 Å.", "By these energies the crystal can't form from O₂ at 1000 K and 1 bar (−1.10 eV for O), so, of the growths that its competing phases allow, the one that needs the least of that gas is taken, whether or not it is the best. These energies put the crystal 63 meV per atom above its competing phases of other formulas, so it is taken as level with them, which narrows the chemical potentials' range or fixes them.", "Where a closed shell's last filled and first empty orbitals lay close in energy and were at least partly localised, our DFT code relaxed it in r²SCAN both without spin and as a triplet. For the charge of +2, where they lay 0.48 eV apart, the triplet puts a hole into the valence band, and so isn't counted as a state of the defect; its total energy is 0.36 eV higher than the closed shell's. For the charge of 0, where they lay 0.27 eV apart, the triplet was then relaxed in VASP too, and there it lies 0.09 eV lower than the closed shell, and so takes its place. So the spin at 0 is unsure in r²SCAN. The same test on that triplet gave a quintet, which was then relaxed in VASP too, and there it lies 0.06 eV lower than the triplet, and so takes its place. So the spin at 0 is unsure in r²SCAN. No state with opposed spins and no net moment was sought.", "At a charge of 0 the defect can capture a hole from the valence-band top, which frees 1.39 eV. The atoms then move, and give 0.70 eV to phonons, so the emission peaks at 0.69 eV. Of that relaxation, 0.15 eV is the correction for the cell's size, mostly for the ions' polarisation beyond it. The motion and its forces are only those within the cell. By the forces that set off that motion, the phonons' mean energy is 28 meV, and so the Huang–Rhys factor is 25. That makes the band 0.33 eV wide at half its height in the cold, and 0.47 eV at 300 K. The two states' parabolas cross 0.17 eV up, which is the classical barrier to capture without light. Any error in HSE06's gap passes into these energies. Stiff modes rule the phonons' mean energy, so the Huang–Rhys factor is a lower bound. This isn't the light of a transition within Pd's own d or f shells, which wasn't calculated. In our tests in GaN, this method's emission peaks were 0.15 to 0.9 eV too low.", "Where Pd has a partly filled d or f shell, its levels are less sure, since r²SCAN misplaces such a shell. The spin isn't settled, since with one unpaired electron the charge of +1 lies only about 0.09 eV higher than with three. No run was made at a negative charge, since the search stops where PBEsol shows no level of the defect's own for more electrons, so such a state isn't ruled out.", "This method gives each carrier all of its band edge's move from r²SCAN to HSE06, or none of it, though a carrier may really take a part. Carriers that several atoms near the defect share are given none, which may leave the calculated state too low at a charge of +2. So the energy at a charge of +2 turns on that, and isn't settled. That leaves the list of stable charges and the level (+2/+1) unsettled.", "These numbers aren't settled, and are only for information. The charges that came out stable are +2, +1 and 0. With the Fermi level at the valence-band top, the formation energy came out at −0.48 eV at a charge of +2. Counted from the valence-band top, the runs put the level (+2/+1) at 0.82 eV.", "No growth is in equilibrium with so unstable a crystal. Its own atoms' chemical potentials are on average 0.06 eV higher than those that are used, and one element's may be many times that, which would shift the formation energies, but not the levels.", "Each charge's spin was chosen at a k-point that splits degenerate levels, and in PBEsol unless another came close there or a triplet was run as above, so a higher one may be the true one. Only the nearest neighbours are listed, so longer bonds may be left out."], "on_the_method": {"known_error": "This sort of defect wasn't checked systematically, but donors' levels deeper than 0.1 eV were 0.4 eV from measured ones on average, and anion vacancies' 0.6 eV; formation energies were 0.5 eV off for Schottky and Frenkel pairs, nearly all in halides, and a like calculation of neutral oxygen vacancies was 0.8 eV off."}}, "run_times": {"this_property": ["Our DFT code, r²SCAN single point (18 atoms, 81 k-points): 49 s on 4 vCPUs (Intel Xeon).", "Our DFT code, HSE06 single point with band energies (18 atoms, 80 k-points, bands at 4 k-points): 2.2 min on 16 vCPUs (AMD EPYC).", "Our DFT code, r²SCAN single point with band energies (18 atoms, 80 k-points, bands at 4 k-points): 23 s on 4 vCPUs (Intel Xeon).", "Our DFT code, r²SCAN DFPT Γ-point phonons, permittivity and Born charges with their ground state (18 atoms, 120 k-points, further k-points of its own for the field's response): 76 s on 16 vCPUs (AMD EPYC).", "pydefect, finite-size charge corrections, 21 runs: 2 to 3 s each on 4 vCPUs, summing to 46 s.", "Our DFT code, r²SCAN relaxation of a supercell's atoms, to compare its spins, 6 runs (90 atoms, 1 k-point): from 2.4 min (2 steps) to 17 min (spin-polarised, 14 steps) on 4 vCPUs (Intel Xeon), summing to 46 min.", "Its runs, timed or not, include those on the perfect crystal, and any on an element, but not those behind its hull of competing phases."]}}